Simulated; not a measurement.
{"formula": "NbOCl3", "space_group": "P4_2/mnm", "property": "dielectric response", "method": {"name": "r²SCAN perturbation theory for the field, and r²SCAN+rVV10 finite displacements for the vibrations, at 0 K", "program": "dft"}, "notes": ["The indices and the reflectance, at normal incidence, hold well below the gap and above the vibrations, and the polarisability is by Clausius and Mossotti's relation. A single permittivity is a mean over directions, and the single index and the reflectance follow from the mean electronic permittivity. The principal indices are listed lowest first, and the birefringence is their spread.", "Tensors have x along a and y in the plane of a and b, and a Born tensor is that of the atom at its site's listed position, with a row for each direction of the field. An element's sites are numbered in the structure's order.", "The listed frequencies are harmonic, at Γ and transverse, with each degenerate set given once, and a negative one is imaginary. Stability away from Γ wasn't calculated.", "The remaining notes are on the crystal's structure and ground state.", "A measured crystal that otherwise matches it is reported with a distortion to a lower symmetry, which the calculated one lacks.", "The gap of a halide in r²SCAN+rVV10 is typically 25 to 35% too narrow, by our tests."], "caution": "The crystal's structure or ground state is in some doubt; see the notes after the results.", "structure": {"cell": {"a": 10.909, "c": 3.789}, "sites": [["Nb", "4f", 0.1273, 0.1273, 0], ["O", "4g", 0.3879, 0.6121, 0], ["Cl", "4g", 0.1069, 0.8931, 0], ["Cl", "8i", 0.108, 0.3352, 0]], "relaxed_in": "r²SCAN+rVV10", "starting_structure": "a calculated one from the Materials Project"}, "values": {"static_permittivity": null, "electronic_permittivity": 4.24, "ionic_permittivity": null, "refractive_index": 2.06, "principal_refractive_indices": [1.955, 1.955, 2.251], "birefringence": 0.296, "reflectance_below_the_gap": 0.12, "electronic_polarisability_Å3_per_formula_unit": 14.0, "static_permittivity_tensor": null, "electronic_permittivity_tensor": [[3.82, 0, 0], [0, 3.82, 0], [0, 0, 5.07]], "born_charges_e": [{"site": "Nb", "mean": 6.61, "tensor": [[4.52, 0.48, 0], [0.48, 4.52, 0], [0, 0, 10.8]]}, {"site": "O", "mean": -3.63, "tensor": [[-0.81, 0.2, 0], [0.2, -0.81, 0], [0, 0, -9.27]]}, {"site": "Cl1", "mean": -1.21, "tensor": [[-1.49, -0.41, 0], [-0.41, -1.49, 0], [0, 0, -0.63]]}, {"site": "Cl2", "mean": -0.89, "tensor": [[-0.27, -0.02, 0], [0.17, -1.94, 0], [0, 0, -0.45]]}], "infrared_active_frequencies_cm-1": [-135, 48, 88, 134, 137, 231, 263, 279, 313, 363, 396, 420], "permittivity_that_each_adds": null, "other_optical_frequencies_cm-1": [-132, -109, 25, 43, 58, 69, 79, 89, 98, 105, 110, 114, 123, 126, 130, 136, 139, 158, 162, 275, 276, 283, 283, 327, 329, 351, 363, 382, 419, 425, 425], "highest_polar_longitudinal_frequency_cm-1": 809}, "ground_state": {"method": "r²SCAN+rVV10", "program": "dft", "energy_above_hull_meV_per_atom": 5, "magnetic_order": "none"}, "notes_on_the_results": {"notes": ["The static permittivity is too unsure to count as a result. A vibration at Γ is imaginary, at 135i cm⁻¹, so in r²SCAN+rVV10 the crystal would distort, unless zero-point motion or heat holds it. The ions' response holds only at a minimum. Moving the atoms along the vibration at 135i cm⁻¹ would lower the space group to P4_2nm. From the electrons and the real vibrations alone, the static permittivity would be 5.81 in the plane of a and b and 18.6 along c, with a mean of 10.1. That leaves out a polar vibration that came out imaginary or at zero, so a real crystal's value may be far higher for a field along that vibration's dipole.", "The lowest optical vibration's kinetic energy is 56% Nb and 35% Cl, and the highest one's 72% Cl and 28% Nb.", "By site, the lowest vibration's kinetic energy is 56% Nb, 18% Cl1 and 17% Cl2.", "The structure's symmetry forbids piezoelectricity.", "The remaining notes are on the crystal's structure and ground state.", "The crystal lies 5 meV per atom above another structure of this formula, a measured one (COD 1535257) in space group P-42_1m."], "on_the_method": {"known_error": "In our tests against measurements, in r²SCAN, electronic permittivities under 5, in transition metals' compounds, were typically 10% off (4 crystals)."}}, "run_times": {"this_property": ["r²SCAN+rVV10 finite-difference Γ-point phonons with their ground state (20 atoms, 32 k-points): 93 s on 16 vCPUs (Intel Xeon).", "r²SCAN DFPT permittivity and Born charges with their ground state (20 atoms, 32 k-points, further k-points of its own for the field's response): 16 s on 16 vCPUs (AMD EPYC).", "Together these used 29 vCPU-minutes."]}}